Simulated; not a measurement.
{"formula": "TmCd", "space_group": "Pm-3m", "property": "relaxed structure and ground state", "method": {"name": "r²SCAN+D4", "program": "our DFT code", "in_general": "The crystal is relaxed with density functional theory in our DFT code, a plane-wave PAW code, using r²SCAN+D4, with spin. That is r²SCAN, a meta-GGA functional, with the D4 correction for dispersion forces. DFT starts from a learned potential's guess (PET-MAD or PET-OMat) where that lies near the starting structure, and from the starting structure too where the guess goes far. A few collinear magnetic orders are tried wherever a moment survives, and the relaxation keeps the starting symmetry unless such an order lowers it. All this is at 0 K, for perfectly ordered crystals, without zero-point energy, spin–orbit coupling or a Hubbard U. D4 adds an attraction between pairs of atoms, whose strength goes by their elements, their numbers of neighbours and their estimated charges, and a term for triples. For many elements the pairs' strength can change abruptly with the number of neighbours, which put steps of up to 40 meV per atom in the energies of their measured crystals as we scaled the cells. Such steps turned up with Be, Na, Mg, K, Ca, Cr, Mn, Fe, Co, Ni, Rb, Sr, Tc, Ru, Pd, In, Sn, Cs, Ba, Eu, Re, Os, Tl and Pb, though seldom with some of them. Smaller ones, of up to about 7 meV per atom, also turned up with some of the other elements, most often Mo and W.", "caveats": ["Holding 4f in the core leaves false steps in formation energy. Beyond La's own error against measurement, our sesquioxides in plain r²SCAN are bound too weakly by 0.4 eV for each Pr, 0.25 for Nd and 0.1 for Sm, and too strongly by up to 0.1 for Tb to Er and 0.2 for Tm.", "The steps are smaller in alloys. The energy above competing phases mostly cancels these steps. A frozen 4f shell overstates the lanthanides' contraction. In our r²SCAN tests against measured cells, insulators' volumes were typically 2% too large with Pr or Nd and 1 to 2% too small with Dy to Tm, against 0.5% too large with Y, La or Lu.", "Our PAW files hold the 4f electrons of Tm in the core, as those of a trivalent ion, so its 4f moments and levels are left out unless a method treats that shell by name."]}, "notes": ["Tm is calculated as trivalent, with its 4f electrons held in the core, so their moment and levels are left out. Its PAW file is pslibrary's, regenerated by Quantum ESPRESSO 7.5's atomic code with an added f projector that was set by agreement with VASP.", "Holding 4f in the core leaves false steps in formation energy. Beyond La's own error against measurement, our sesquioxides in plain r²SCAN are bound too weakly by 0.4 eV for each Pr, 0.25 for Nd and 0.1 for Sm, and too strongly by up to 0.1 for Tb to Er and 0.2 for Tm. Gd's and Lu's, with 4f in the valence, are 0.15 and 0.2 too weak on that scale. The steps are smaller in alloys. The energy above competing phases mostly cancels these steps. A frozen 4f shell overstates the lanthanides' contraction. In our r²SCAN tests against measured cells, insulators' volumes were typically 2% too large with Pr or Nd and 1 to 2% too small with Dy to Tm, against 0.5% too large with Y, La or Lu."], "values": {"volume_Å3_per_atom": 24.45, "density_g_per_cm3": 9.55, "formation_energy_eV_per_atom": -0.364, "band_gap_eV": 0.0, "magnetic_order_without_4f_moments": "none"}, "structure": {"cell": {"a": 3.657}, "sites": [["Tm", "1a", 0, 0, 0], ["Cd", "1b", 0.5, 0.5, 0.5]], "relaxed_in": "r²SCAN+D4", "starting_structure": "a measured one from the Crystallography Open Database", "before_relaxation": {"space_group": "Pm-3m", "cell": {"a": 3.645}, "sites": [["Tm", "1a", 0, 0, 0], ["Cd", "1b", 0.5, 0.5, 0.5]]}}, "measured": ["Measured at an unlisted temperature: a = 3.645 Å (Dopovidi Akademii Nauk Ukrains'koi RSR, page 1025, 1966; COD 1524774). The relaxed volume is 1.0% larger."], "notes_on_the_results": {"notes": ["Relaxed TmCd: space group Pm-3m, 2 atoms in the primitive cell, 24.45 Å³ per atom, 9.55 g/cm³", "Neighbours: Tm has 8 Cd at 3.17 Å and 6 Tm at 3.66 Å. Cd has 8 Tm at 3.17 Å and 6 Cd at 3.66 Å.", "Formation energy: −0.364 eV per atom, from hcp Tm (space group P6_3/mmc, with weak ferromagnetic 5d moments in r²SCAN+D4) and hcp Cd (space group P6_3/mmc).", "Magnetism: no moments. No lower state came from starting with parallel or opposed spins. Tm's 4f moment is left out, since its 4f electrons are held in the core.", "Band gap (r²SCAN+D4): none, so it is a metal. The density of states at the Fermi level, averaged over about 0.1 eV, is 0.68 per eV per atom."]}, "run_times": {"this_calculation": ["The learned potential PET-OMat, first guess at the structure, which DFT may not use (2 atoms): 10 s on 4 vCPUs (Intel Xeon).", "Our DFT code, r²SCAN+D4 single point, 8 runs: from 3 s (2 atoms, 1,024 k-points, light settings) to 11 s (4 atoms, 512 k-points, spin-polarised, light settings) on 4 vCPUs, summing to 41 s.", "Our DFT code, r²SCAN+D4 relaxation, 2 runs (2 atoms, 5 steps): 6 s (4,394 k-points) and 7 s (2,048 k-points) on 4 vCPUs.", "Our DFT code, r²SCAN+D4 single point with band energies (2 atoms, 864 k-points, bands at 176 k-points): 4 s on 4 vCPUs (Intel Xeon).", "Together these used 4.5 vCPU-minutes."]}}